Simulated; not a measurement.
{"formula": "HgSe", "space_group": "F-43m", "property": "the optical frequencies, with the atoms that move in each", "method": {"name": "lattice dynamics at Γ, starting from the crystal as relaxed in vdW-DF2", "program": "VASP 6.6.1", "run_in": "vdW-DF2", "as_run": ["VASP calculated the vibrations at Γ from displacements in vdW-DF2, for the relaxed crystal."], "in_general": "The harmonic frequencies at the zone centre of the primitive cell are calculated in the ground state's own method and magnetic order, for a metal or an insulator. They leave out the longitudinal shift, anharmonicity and the rest of the zone, so they can't show that a crystal is stable. Against 15 or more crystals' measurements, r²SCAN's and HSE06's highest frequency was typically 2 or 3% off, more if soft. Our DFT code gives the force constants, or VASP the forces on displaced atoms, from which our own scripts take them. The scripts impose the crystal's symmetry and the acoustic sum rule, and find the modes."}, "notes": ["VASP calculated the vibrations at Γ from displacements in vdW-DF2, for the relaxed crystal."], "values": {"lowest_optical_vibration_at_Γ_in_cm⁻¹": 96, "highest_vibration_at_Γ_without_the_longitudinal_shift_in_cm⁻¹": 96}, "structure": {"cell": {"a": 6.485}, "sites": [["Hg", "4a", 0, 0, 0], ["Se", "4c", 0.25, 0.25, 0.25]], "relaxed_in": "vdW-DF2", "starting_structure": "a measured one from the Crystallography Open Database"}, "notes_on_the_results": {"notes": ["Optical vibrations at Γ in cm⁻¹: 96 (×3). Its kinetic energy is 72% Se and 28% Hg.", "Each element's frequency in cm⁻¹, if one of its atoms moved in every primitive cell, all in step, with the other atoms held, as a root mean square over sites and directions: Hg 51 and Se 82. The root mean square of all the frequencies at Γ, with the three acoustic ones as zero, is 68 cm⁻¹."]}, "run_times": {"this_calculation": ["VASP, vdW-DF2 forces in one displaced cell for Γ phonons, 2 runs (2 atoms, 14×14×14 k-mesh): 80 s to 1.9 min each on 16 vCPUs."]}}